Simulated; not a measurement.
{"material": "amorphous Si₄₁B₃₄Ca₂₅ oxide", "nominal_atomic_percent": {"B": 13.18, "Ca": 9.69, "O": 61.24, "Si": 15.89}, "how_its_cells_were_made": "The learned potential PET-MAD-S 1.6 cooled 6 melts of about 101 atoms (starting temperature 3900 to 4300 K) at 110 to 120 K/ps, with its pressure corrected to DFT's, to 45% of their starting temperature, and then to 300 K in a few ps. VASP, in r²SCAN+rVV10 without spin, then relaxed each glass's atoms and volume at 0 K. Springs kept the hot anions from pairing. So fast a quench leaves more disorder than a real glass has, and the composition may really crystallise or unmix.", "cell": "Number 6 of 6. One cell's values scatter about the glass's.", "atoms_in_the_cell": {"B": 14, "Ca": 10, "O": 63, "Si": 16}, "structure": {"method": "A learned potential's quench, last relaxed in r²SCAN+rVV10 by our DFT code.", "cubic_cell_side_angstrom": 11.095, "positions_angstrom": {"B": [[10.65, 4.01, 6.53], [2.65, 10.53, 4.92], [6.76, 6.76, 10.1], [8.77, 4.26, 2.21], [2.28, 9.7, 3.25], [9.35, 9.04, 4.31], [5.58, 2.82, 5.14], [5.84, 6.26, 1.3], [1.17, 6.9, 0.92], [7.13, 6.56, 6.16], [2.22, 9.1, 1.28], [5.51, 8.45, 6.39], [9.41, 6.13, 7.08], [7.77, 7.26, 4.03]], "Ca": [[1.87, 3.77, 0.15], [6.27, 3.97, 10.75], [7.69, 3.25, 7.69], [3.67, 1.76, 2.78], [6.95, 0.57, 0.87], [2.17, 0.12, 9.6], [9.14, 7.42, 1.44], [0.92, 7.29, 9.44], [5.2, 8.57, 3.0], [7.3, 11.03, 5.22]], "O": [[4.01, 4.57, 10.53], [5.81, 6.11, 9.37], [5.33, 3.27, 3.84], [7.0, 6.41, 4.8], [0.32, 10.89, 11.06], [1.75, 9.57, 4.59], [10.2, 3.25, 7.62], [7.63, 7.65, 9.55], [3.32, 10.77, 3.69], [4.84, 7.06, 1.46], [6.31, 3.38, 6.03], [3.31, 6.89, 9.04], [0.97, 1.81, 9.16], [0.45, 3.95, 1.74], [4.94, 1.53, 5.3], [2.3, 2.83, 3.95], [4.55, 0.41, 10.35], [1.37, 10.19, 2.16], [4.37, 8.61, 7.16], [10.52, 0.75, 2.25], [4.13, 4.75, 7.92], [8.4, 9.5, 7.91], [9.23, 10.07, 5.1], [8.1, 5.82, 6.84], [8.74, 4.03, 0.86], [9.37, 0.32, 9.44], [4.75, 8.96, 9.76], [7.88, 0.95, 7.22], [7.87, 3.58, 3.0], [2.25, 9.15, 8.72], [2.54, 4.62, 5.89], [3.19, 2.41, 7.2], [7.91, 0.25, 2.9], [8.98, 10.35, 0.76], [5.89, 2.45, 1.49], [8.96, 7.73, 4.61], [10.0, 8.9, 9.87], [8.2, 4.43, 9.54], [9.78, 7.19, 7.91], [5.79, 9.21, 5.32], [6.85, 11.0, 9.43], [9.54, 5.25, 2.78], [6.9, 6.48, 0.34], [5.98, 4.99, 1.88], [1.96, 1.5, 1.13], [2.85, 8.64, 2.5], [1.58, 5.99, 0.06], [0.28, 3.36, 5.61], [10.4, 5.36, 6.57], [0.93, 5.24, 4.0], [6.36, 7.42, 6.85], [0.35, 6.72, 2.02], [10.74, 3.85, 10.1], [4.8, 0.47, 7.76], [1.36, 8.25, 0.56], [6.07, 2.37, 9.24], [1.53, 4.19, 8.3], [9.84, 6.24, 10.74], [3.0, 9.9, 0.39], [2.86, 0.07, 6.09], [5.57, 9.97, 1.14], [7.36, 7.65, 2.82], [9.74, 9.26, 2.94]], "Si": [[5.57, 0.89, 9.13], [0.81, 0.47, 1.44], [2.85, 4.0, 7.32], [8.15, 11.04, 8.4], [3.96, 1.16, 6.55], [3.68, 8.45, 8.61], [4.25, 5.57, 9.32], [1.57, 3.96, 4.75], [8.89, 8.24, 8.79], [6.3, 3.58, 2.58], [9.41, 4.72, 10.55], [9.96, 10.41, 10.55], [4.55, 9.95, 11.04], [0.29, 3.15, 8.77], [9.3, 10.75, 2.41], [0.11, 5.2, 2.61]]}}, "density": {"method": "The volume that VASP's r²SCAN+rVV10 gave after the learned potential's quench.", "known_error": "It was 4% from the measured density (root mean square) in 45 oxide glasses and dense films.", "g_per_cm3": 2.44}, "thermal_conductivity": {"method": "Calculated by the harmonic theory of Allen and Feldman, in r²SCAN+rVV10 without spin, by our plane-wave PAW DFT code. That relaxed the cell's atoms again at its volume, to 0.003 eV/Å, and found its force constants by perturbation theory, at 500 eV and Γ. They were interpolated to 4×4×4 wavevectors, with the long-ranged forces of the Born charges. A mode's diffusivity sums its couplings to the others by the heat flux, and we gave that sum's delta function a Gaussian's standard deviation of 1.5 meV, which is four spacings of the lower half of the modes. The modes have Bose–Einstein statistics, and the structure is frozen at every temperature. Anharmonicity, the long free paths of sound waves, any electrons' heat and a film's interfaces are left out.", "known_error": "It usually reads low, and it failed its check on films. For about 55 bulk oxide glasses at room temperature, it gave a median 0.8 of the measured value, and 0.65 to 1.1 for eight in ten. About a quarter of those were measured as diffusivities, which we multiplied by our own heat capacities. For 19 oxide and nitride films the median was 0.8 too, but that range was 0.5 to 1.6, and it predicted the changes between one laboratory's films no better than assuming none. In–Zn and In–Ga–Zn oxides read 0.45 to 0.75, and no oxide of Hf or Zr could be checked. Other temperatures are nearly unchecked, and the cold values can be much lower still, as Si₃N₄'s was at 100 K.", "cautions": ["Some of these results are doubtful; see the notes after them."], "at_300_k_w_per_m_k": 0.681, "along_x_y_and_z_at_300_k_w_per_m_k": [0.637, 0.622, 0.784], "by_temperature_w_per_m_k": {"100 K": 0.367, "150 K": 0.491, "200 K": 0.575, "250 K": 0.635, "300 K": 0.681, "400 K": 0.743, "500 K": 0.783, "600 K": 0.81}, "notes_on_the_results": {"cautions": ["In this cell, some interpolated modes away from Γ are imaginary, and are left out."]}}, "dielectric_response": {"method": "Perturbation theory in r²SCAN+rVV10 by our DFT code, on a shifted 2×2×2 mesh, with the ions' part from the harmonic modes at Γ. One soft mode can dominate that part in a cell.", "known_error": "These weren't themselves checked against measurements. In 356 oxide cells both constants were a median 2% above those of a method in VASP, whose static constant erred by about 25% against measured oxides. That one was 1.6 to 1.8 times too high for five of nine films with much La or Zr, and only 0.4 to 0.6 of the four highest measured constants, those of Nb₂O₅, SrTa₂O₆, LaLuO₃ and a bismuth borate.", "electronic_dielectric_constant": 2.43, "static_dielectric_constant": 6.72, "mean_born_charges_e": {"B": 2.18, "Ca": 2.33, "O": -1.65, "Si": 3.13}}, "run_times": ["r²SCAN+rVV10 relaxation, perturbation theory with a field and Allen–Feldman sums in our DFT code (103 atoms): 524 s on 16 vCPUs (AMD EPYC)."]}